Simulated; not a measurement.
{"formula": "TiRuRhPt", "space_group": "Pmmm", "property": "optical response and colour of a metal", "method": {"name": "r²SCAN", "program": "dft", "known_error": "In our tests on 21 metals, its reflectance near 633 nm missed the measured one by 4 percentage points in the median, but by 19 to 28 in copper, TiN and AuAl₂, and in an earlier test by 38 in VN."}, "notes": ["The spectrum is that of independent particles, without local fields or spin–orbit coupling. The free electrons' damping isn't calculated, but taken as 0.1 eV. The transitions between bands are smeared by 0.1 eV, and their lifetimes, which would smooth peaks and dips, are left out.", "A reflectance is a flat surface's at normal incidence, and the colour is that of its mirror reflection in daylight. They and ε are means over polarisations. The film is free-standing and has that mean ε, and the sunlight is AM1.5G. The sphere is far smaller than the wavelength, and a value for a range is a mean over photon energy.", "The lowest plasmon is taken as the first energy at which ε₁ rises through zero with an ε₂ under 2, or under 5 if that zero is sharp. The strongest peak of energy loss can lie far higher. Over 8 eV ε₁ often grazes zero, so the plasmon can be many eV wide, and another zero could have counted. Its energy hasn't been tested against measurement."], "values": {"unscreened_plasma_energy_of_free_electrons_eV": 5.96, "least_unscreened_plasma_energy_over_polarisations_eV": 5.58, "polarisation_of_plasmon_and_onset": "along c", "lowest_plasmon_eV": 11.98, "interband_onset_eV": null, "reflectance_percent": {"450 nm": 68, "550 nm": 67, "633 nm": 63, "650 nm": 63}, "permittivity_at_633_nm": {"ε1": 9.6, "ε2": 47}, "interband_ε2": {"0.5 eV": 49, "0.75 eV": 27, "1 eV": 30, "1.25 eV": 40, "1.5 eV": 39, "2 eV": 47, "3 eV": 28, "5 eV": 6.9}, "colour_CIELAB": {"L*": 85, "a*": -1, "b*": -1, "C*": 2}, "sunlight_absorbed_by_an_opaque_piece_percent": 34, "daylight_through_a_10_nm_film_percent": 8, "width_of_hyperbolic_range_eV": 0.0, "absorption_of_a_small_sphere_in_water_um2_per_um3": {"400 to 700 nm": 6.6, "700 to 1350 nm": 3.2}, "mean_interband_ε2_from_800_to_2500_nm": 35}, "structure": {"cell": {"a": 3.813, "b": 3.829, "c": 3.905}, "sites": [["Ti", "1a", 0, 0, 0], ["Ru", "1f", 0.5, 0.5, 0], ["Rh", "1d", 0.5, 0, 0.5], ["Pt", "1g", 0, 0.5, 0.5]], "relaxed_in": "r²SCAN", "starting_structure": "a calculated one from the Alexandria database"}, "ground_state": {"method": "r²SCAN", "program": "dft", "energy_above_hull_meV_per_atom": 55, "magnetic_order": "none"}, "notes_on_the_results": {"notes": ["The free electrons' plasma energy is 5.96 eV (5.6 along a, 5.9 along b and 6.4 along c). The plasmon is given for light polarised along c, where the crystal conducts best. That polarisation's ε₁ first rises through zero at 1.46 eV, but with an ε₂ of 31 that is too damped to count as a plasmon. The lowest zero that is sharp, or has little loss, is the plasmon at 11.98 eV.", "Up to 8 eV, the mean ε₂ of the transitions between bands has a local peak of 48 at 2.1 eV. For light polarised along c, the ε₂ of the transitions between bands is already over 1 at 0.3 eV, the lowest energy that is looked at, so no onset is given. A clear window, in which it stays under 1 just above the plasmon, is looked for only where the plasmon lies under 5 eV.", "At 633 nm, depending on the polarisation, it reflects 66% along a, 67% along b and 57% along c, a contrast of 10 points.", "The absorption of a small sphere of it in water has no strong, clear peak between 0.5 and 5 eV, but rises to 56 μm² per μm³ by 5 eV. The sphere's plasmon needs ε₁ near −3.5 and a small ε₂.", "From 0.85 eV to 1.45 eV, ε₁ is negative for one polarisation and positive for another, and that is the widest of several such stretches. But to count as hyperbolic it has to be larger in size than ε₂ in both, and no such range is 0.05 eV wide. Within that stretch it comes nearest at 0.96 eV, where ε is 13 + 26i along a, 18 + 36i along b and −17 + 31i along c."]}, "run_times": {"this_property": ["r²SCAN single point with independent-particle optics (4 atoms, 1,024 k-points, 72 bands, k·p interpolation between the k-points): 58 s on 4 vCPUs (AMD EPYC)."]}}